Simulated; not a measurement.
{"fragment": "CH2NCH", "formula": "C2H3N", "face": "θ-CuAl₂(001)", "about": "Part of a network of reactions for the thermal atomic layer deposition of CuAl2 on itself. The slab was cut from the crystal at rev-vdW-DF2's lattice (a = 6.044, c = 4.870 Å), and is 7.1 Å thick, with its lowest 55% of atoms held and Al outermost. In rev-vdW-DF2 it had the lowest surface energy of 29 endings of 9 low-index faces that aren't polar, each in its smallest cell, at chemical potentials midway between those of the film's equilibria with its two neighbouring solids. In rev-vdW-DF2's tests of this slab with Cl, CO and an adatom, a finer k-mesh than the energies' moved an energy of adsorption by up to 0.07 eV (5.8%), a wider cell (where the site was the same) by 0.02 eV (1.8%), and more held layers by 0.10 eV (8.0%), where the percentages are of those energies' mean size. The film is taken to be this form of the crystal, though it may grow in another, or be amorphous.", "method": "Plane-wave PAW DFT. rev-vdW-DF2 made the structures and vibrations, from starts that learned potentials proposed, and r²SCAN+rVV10, optB88-vdW and RPBE are single points on those structures. optB88-vdW is close kin to rev-vdW-DF2, so their agreement shows little, and RPBE has no dispersion, so it binds large fragments too weakly. A star marks what is adsorbed. Each fragment is alone in its cell on a clean face, where a film that grows is crowded and rough. Energies are electronic, with no zero-point energy unless they say so. The slab is Al64Cu24, with its lowest 48 atoms held, in a cell of 1.46 nm² by 25 Å, with a dipole correction. Its k-mesh is 3×3 for structures and 3×3 for energies, which are extrapolated from a Gaussian smearing of 0.2 eV. Each energy had a search for lower electronic states. rev-vdW-DF2's also tested for a magnet, and the other methods have spin only where it found one. Free molecules and solids were relaxed in rev-vdW-DF2 too, in cells and meshes of their own, and each method has one cutoff for them and the slab. Atoms count as bonded within 1.22 times the sum of their covalent radii plus 0.1 Å, and hollows of different stacking aren't told apart. Wavenumbers are with the slab held still, so by the reduced mass the stretch of a bond to one of its atoms is too low, by up to about half where that atom is much the lighter.", "search": "The learned potential PET-MAD relaxed 112 starts, which were made by docking it at random sites. It then tried 64 changes to the lowest. Another learned potential relaxed 144 more starts. DFT relaxed 2 of the proposed structures.", "known_errors": ["Against 9 binding energies of H, O and small molecules on Ru, Rh and Ir, derived from measurements, the mean absolute error was 0.33 eV (29% of the mean size) in rev-vdW-DF2, 0.49 (43%) in r²SCAN+rVV10, 0.33 (29%) in optB88-vdW and 0.29 (25%) in RPBE. In rev-vdW-DF2, all of them were too strong. RPBE's error is mostly that of NH₃ and two alkanes, which it binds too weakly or not at all. In rev-vdW-DF2, 7 differences between them of over 0.2 eV (0.61 on average) were 25% off, and 100% had the right sign. So rev-vdW-DF2 missed our pass mark (0.2 eV and 25%, with differences under 50% off and 85% right in sign). Trends between faces are barely tested. No measured case had a halogen, a precursor or a large ligand, or was on Mo or a compound.", "A random 75 early fragments were searched again, about three times as hard and from another seed. In rev-vdW-DF2 that found a state over 0.1 eV lower (3% of a mean formation energy) in 6 of them, by at most 0.8 eV. The larger ones among them had had about 50 to 65 starts on PET-MAD, where later ones have 112."], "formation_energy_eV": {"reaction": "2 CH4(g) + NH3(g) → CH2NCH* + 4 H2(g)", "rev-vdW-DF2": 2.04, "r²SCAN+rVV10": 2.3, "optB88-vdW": 1.91, "RPBE": 2.86, "range": "0.95 eV, 42% of their mean size (0.39 eV without RPBE)", "signs": "agree"}, "in_rev-vdW-DF2": {"bonded": "C to 2 Al; N to 1 Al", "bonds_to_the_slab_Å": {"C1–Al(s)": [2.04, 2.04], "N3–Al(s)": [2.0]}, "own_bonds_Å": {"C1–H2": 1.1, "C1–N3": 1.43, "N3–C4": 1.29, "C4–H5": 1.09, "C4–H6": 1.09}, "bader_charge_e": -1.57, "bader_charges_e": {"C1": -0.85, "H2": 0.01, "N3": -1.4, "C4": 0.58, "H5": 0.05, "H6": 0.04}, "work_function_eV": {"clean": 4.06, "with_it": 3.68}, "largest_move_of_a_slab_atom_Å": 0.21, "poses_and_their_eV_above_it_on_the_structures_mesh": [["C to 2 Al; N to 1 Al", 0.0], ["C to 2 Al; N to 1 Al; C to 1 Al", 0.15]], "structure_Å": "C1 0.00 0.00 1.41; H2 0.48 -0.48 2.28; N3 -0.97 0.97 1.79; C4 -1.28 1.28 3.01; H5 -2.04 2.04 3.19; H6 -0.78 0.78 3.86; Al(s) -0.81 -1.26 0.02; Al(s) 1.26 0.81 0.02; Al(s) -1.81 1.81 0.18"}, "run_times": ["a search for a fragment's poses with the learned potential PET-MAD (94 atoms): 522 s on 16 vCPUs (AMD EPYC).", "relaxations with a learned potential, and not DFT (94 atoms): 11 s on one shared H100.", "rev-vdW-DF2 relaxation of a slab, 3 runs (88 to 94 atoms): 45 to 115 s each on 16 vCPUs (AMD EPYC).", "rev-vdW-DF2 single point on a slab, with a search for lower electronic states, 3 runs (88 to 94 atoms): 29 to 832 s each on 16 vCPUs (AMD EPYC, Intel Xeon).", "r²SCAN+rVV10 single point on a slab, with a search for lower electronic states, 2 runs (88 to 94 atoms): 112 to 422 s each on 16 vCPUs (AMD EPYC, Intel Xeon).", "optB88-vdW single point on a slab, with a search for lower electronic states, 2 runs (88 to 94 atoms): 32 to 73 s each on 16 vCPUs (AMD EPYC, Intel Xeon).", "RPBE single point on a slab, with a search for lower electronic states, 2 runs (88 to 94 atoms): 34 to 67 s each on 16 vCPUs (AMD EPYC, Intel Xeon).", "rev-vdW-DF2 force constants of an adsorbate by finite differences in the DFT code (94 atoms): 960 s on 16 vCPUs (AMD EPYC)."]}